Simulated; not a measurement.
{"formula": "CsRbGa2As2O7", "space_group": "Imm2", "property": "relaxed structure and formation energy", "method": {"name": "r²SCAN", "program": "dft", "known_error": "On oxides and halides in our tests, it missed measured formation enthalpies by 0.07 eV per atom and volumes by 1% on average. Its competing phases and elements may have used any of our builds. Put on one zero, their energies agreed within 0.13 meV per atom in nine of ten, but about one magnetic run in fifty ended in another state."}, "notes": ["A learned potential took the relaxation's first steps, and DFT finished it. No distortion of lower symmetry was looked for, except any that an order of spins or orbitals brings, so the crystal may be unstable against one.", "The hull is built from a list of measured and predicted phases of these elements, in the same method. Most of those were relaxed by a learned potential and then loosely by DFT, which in a few left the potential's cell as it was.", "A label such as O1 counts that element's sites, in the structure's order.", "Our list of phases has no other structure of this formula, so none was compared.", "The gap in r²SCAN is typically 20 to 30% too narrow, by our tests."], "values": {"formation_energy_eV_per_atom": -1.839, "energy_above_hull_meV_per_atom": 1, "cohesive_energy_eV_per_atom": 4.36, "band_gap_eV": 4.14, "gap_is_direct": false, "least_direct_gap_eV": 4.26, "density_g_per_cm3": 4.16, "volume_Å3_per_atom": 19.03, "magnetic_order": "none", "dimensions_of_bonding": 3, "is_polar": true, "nearest_neighbours_Å": {"As–O": 1.76, "Ga–O": 1.81, "Rb–O": 2.86, "Cs–O": 3.19}, "neighbours": {"Cs": "14 O (8 at 3.19 to 3.28 and 6 at 3.99 to 4.06 Å) and 4 Ga at 3.90 Å [2 more Ga at 4.05 Å]", "Rb": "5 O (1 at 2.86 and 4 at 2.97 Å) [2 more O at 3.72 Å]", "Ga": "4 O (1 at 1.81, 1 at 1.84 and 2 at 1.85 Å) [GaO₄ tetrahedron, angles 104 to 113°]", "As": "3 O (1 at 1.76 and 2 at 1.78 Å) [AsO₃ trigonal pyramid]", "O1": "2 Ga at 1.81 Å (129° apart) and 1 Rb at 2.86 Å", "O2": "1 As at 1.76 Å, 1 Ga at 1.84 Å (As–O–Ga 124°) and 2 Cs at 3.19 Å", "O3": "1 As at 1.78 Å, 1 Ga at 1.85 Å (As–O–Ga 124°), 1 Rb at 2.97 Å and 2 Cs at 3.28 and 3.99 Å"}, "shortest_distances_of_other_pairs_Å": {"Ga–Ga": 3.27, "Rb–Ga": 3.99, "Cs–As": 4.09}, "lowest_mixture_of_other_formulas": [{"formula": "Cs2Ga2As2O7", "space_group": "Imm2", "share_of_atoms": 0.5, "formation_energy_eV_per_atom": -1.843, "structure_is_from": "OQMD"}, {"formula": "Rb2Ga2As2O7", "space_group": "P-3m1", "share_of_atoms": 0.5, "formation_energy_eV_per_atom": -1.836, "structure_is_by_analogy": true}], "energy_above_that_mixture_meV_per_atom": 1}, "structure": {"cell": {"a": 5.58, "b": 9.979, "c": 8.884}, "sites": [["Cs", "2a", 0, 0, 0], ["Rb", "2b", 0, 0.5, 0.1546], ["Ga", "4d", 0, 0.3362, 0.7454], ["As", "4d", 0, 0.2103, 0.4167], ["O", "2b", 0, 0.5, 0.8325], ["O", "4d", 0, 0.3498, 0.5384], ["O", "8e", 0.2374, 0.267, 0.2993]], "relaxed_in": "r²SCAN", "before_relaxation": {"source": "a calculated one from the Open Quantum Materials Database", "space_group": "Imm2", "cell": {"a": 5.595, "b": 9.794, "c": 8.953}, "sites": [["Cs", "2a", 0, 0, 0], ["Rb", "2b", 0, 0.5, 0.1536], ["Ga", "4d", 0, 0.3348, 0.748], ["As", "4d", 0, 0.2088, 0.4174], ["O", "2b", 0, 0.5, 0.8414], ["O", "4d", 0, 0.3513, 0.5423], ["O", "8e", 0.2377, 0.2723, 0.3003]]}}, "notes_on_the_results": {"notes": ["Through its 4 O, Ga shares corners with 1 Ga (Ga–O–Ga 129°) and 3 As. Through its 3 O, As shares corners with 3 Ga. That count leaves out Cs and Rb.", "The formation energy is relative to bcc Cs, bcc Rb, α-Ga, black As (not its usual form) and O₂ molecules.", "No moments survive from a start with parallel spins.", "The band gap is indirect, from a point near k = (0.38, 0, 0) to a point near k = (0, 0, 0.69). The least direct gap lies at a point near k = (0, 0, 0.67). Here k is in the reciprocal axes of the conventional cell."]}, "run_times": {"relaxation_and_ground_state": ["The learned potential PET-MAD, first guess at the structure, which DFT may not use (13 atoms): 11 s on 4 vCPUs (Intel Xeon).", "r²SCAN single point, 2 runs (13 atoms): 11 s (45 k-points, spin-polarised) and 38 s (192 k-points) on 4 vCPUs.", "r²SCAN relaxation (13 atoms, 45 k-points, 7 steps): 32 s on 4 vCPUs (Intel Xeon).", "r²SCAN single point with band energies, 3 runs (13 atoms, 45 k-points): from 17 s (bands at 51 k-points) to 30 s (bands at 36 k-points) on 4 vCPUs, summing to 64 s.", "Together these used 10 vCPU-minutes."]}}